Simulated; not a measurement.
{"formula": "MoFe2Rh5", "space_group": "I4/mmm", "property": "relaxed structure and formation energy", "method": {"name": "r²SCAN", "program": "dft", "known_error": "On magnetic metals in our tests, it missed measured formation enthalpies by 0.08 eV per atom and volumes by 2% on average. Its competing phases and elements may have used any of our builds. Put on one zero, their energies agreed within 0.13 meV per atom in nine of ten, but about one magnetic run in fifty ended in another state."}, "notes": ["A learned potential took the relaxation's first steps, and DFT finished it. No distortion of lower symmetry was looked for, except any that an order of spins or orbitals brings, so the crystal may be unstable against one.", "The hull is built from a list of measured and predicted phases of these elements, in the same method. Most of those were relaxed by a learned potential and then loosely by DFT, which in a few left the potential's cell as it was.", "In our tests the cohesive energies of 22 transition metals missed by 0.4 eV per atom on average, and a compound carries its elements' errors in proportion.", "The states at the Fermi level are averaged over about 0.1 eV.", "A label such as Rh1 counts that element's sites, in the structure's order.", "The formation energy is relative to bcc Mo, ferromagnetic bcc Fe and fcc Rh.", "Our list of phases has no other structure of this formula, so none was compared.", "r²SCAN puts the magnetic metals Cr, Fe and Co too low in energy beside many of their compounds, so one that has been made can seem unstable, most of all where that element is among its competing phases. In our tests, the formation energies of CoSb, Co₂P, Zr₂Co, HfCo₂, FeGe, FeSi and Cr₃Si lay about 0.1 to 0.2 eV per atom above measured ones, but those of Pt's alloys with Cr or Fe (CrPt₃, FePt, FePt₃ and Fe₃Pt) lay about as far below.", "r²SCAN can give a metal moments that are too large, or that the real one lacks, and can choose the wrong order."], "caution": "Some of these results are doubtful; see the notes after them.", "structure": {"cell": {"a": 3.87, "c": 14.517}, "sites": [["Mo", "2a", 0, 0, 0], ["Fe", "4e", 0, 0, 0.2523], ["Rh", "2b", 0, 0, 0.5], ["Rh", "8g", 0, 0.5, 0.129]], "relaxed_in": "r²SCAN", "before_relaxation": {"source": "a calculated one from the Alexandria database", "space_group": "I4/mmm", "cell": {"a": 3.865, "c": 14.873}, "sites": [["Mo", "2a", 0, 0, 0], ["Fe", "4e", 0, 0, 0.2513], ["Rh", "2b", 0, 0, 0.5], ["Rh", "8g", 0, 0.5, 0.1275]]}}, "values": {"formation_energy_eV_per_atom": -0.171, "energy_above_hull_meV_per_atom": 77, "cohesive_energy_eV_per_atom": 5.44, "band_gap_eV": 0.0, "states_at_fermi_level_per_eV_per_atom": 0.65, "unenhanced_sommerfeld_coefficient_mJ_per_K2_per_mol_of_atoms": 1.53, "density_g_per_cm3": 11.03, "volume_Å3_per_atom": 13.59, "magnetic_order": "antiferromagnetic", "kind_of_order_is_decided_in_this_method": true, "net_moment_μB_per_formula_unit": 0.0, "dimensions_of_bonding": 3, "is_polar": false, "nearest_neighbours_Å": {"Fe–Rh": 2.59, "Mo–Rh": 2.69, "Rh–Rh": 2.69}, "neighbours": {"Mo": "12 Rh (8 at 2.69 and 4 at 2.74 Å) [cuboctahedron]", "Fe": "8 Rh (4 at 2.59 and 4 at 2.64 Å) and 4 Fe at 2.74 Å [cuboctahedron]", "Rh1": "8 Rh at 2.69 Å and 4 Mo at 2.74 Å [cuboctahedron]", "Rh2": "4 Fe (2 at 2.59 and 2 at 2.64 Å), 2 Mo at 2.69 Å and 6 Rh (2 at 2.69 and 4 at 2.74 Å) [cuboctahedron]"}, "shortest_distances_of_other_pairs_Å": {"Mo–Fe": 3.66, "Mo–Mo": 3.87}, "lowest_mixture_of_other_formulas": [{"formula": "FeRh", "space_group": "Pm-3m", "share_of_atoms": 0.5, "formation_energy_eV_per_atom": -0.235, "structure_is_from": "the Materials Project"}, {"formula": "MoRh3", "space_group": "P6_3/mmc", "share_of_atoms": 0.5, "formation_energy_eV_per_atom": -0.262, "structure_is_from": "the Materials Project"}], "energy_above_that_mixture_meV_per_atom": 77}, "notes_on_the_results": {"notes": ["Against the structure on which the magnetic orders were first compared, the lowest one's relaxation strains the crystal by up to 1.2%."]}, "run_times": {"relaxation_and_ground_state": ["The learned potential PET-OMat, first guess at the structure, which DFT may not use (8 atoms): 11 s on 4 vCPUs (AMD EPYC).", "r²SCAN single point, 11 runs: from 9 s (8 atoms, 100 k-points, spin-polarised) to 28 s (8 atoms, 784 k-points, spin-polarised) on 4 vCPUs (AMD EPYC), summing to 3.1 min.", "r²SCAN single point, 6 runs (spin-polarised): from 10 s (16 atoms, 200 k-points, light settings) to 33 s (32 atoms, 128 k-points, light settings) on 16 vCPUs, summing to 2.1 min.", "r²SCAN relaxation, 4 runs (spin-polarised): from 10 s (8 atoms, 400 k-points, 5 steps) to 48 s (16 atoms, 200 k-points, 6 steps) on 16 vCPUs (AMD EPYC), summing to 88 s.", "r²SCAN single point with band energies (8 atoms, 784 k-points, bands at 184 k-points, spin-polarised): 23 s on 16 vCPUs (Intel Xeon).", "Together these used 76 vCPU-minutes."]}}